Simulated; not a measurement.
{"formula": "Y2TaNbGe2", "space_group": "P-4m2", "property": "relaxed structure and formation energy", "method": {"name": "r²SCAN", "program": "dft", "known_error": "On alloys and other crystals with few anions or none in our tests, it missed measured formation enthalpies by 0.05 eV per atom and volumes by 1.5% on average. Its competing phases and elements may have used any of our builds. Put on one zero, their energies agreed within 0.13 meV per atom in nine of ten, but about one magnetic run in fifty ended in another state."}, "notes": ["A learned potential took the relaxation's first steps, and DFT finished it. No distortion of lower symmetry was looked for, except any that an order of spins or orbitals brings, so the crystal may be unstable against one.", "The values with spin–orbit coupling rest on a further run, with no atom moved and the spins started along c. All the others leave it out.", "The hull is built from a list of measured and predicted phases of these elements, in the same method. Most of those were relaxed by a learned potential and then loosely by DFT, which in a few left the potential's cell as it was.", "In our tests the cohesive energies of 22 transition metals missed by 0.4 eV per atom on average, and a compound carries its elements' errors in proportion.", "The states at the Fermi level are averaged over about 0.1 eV.", "Our list of phases has no other structure of this formula, so none was compared.", "r²SCAN can give a metal moments that are too large, or that the real one lacks, and can choose the wrong order."], "values": {"formation_energy_eV_per_atom": -0.726, "energy_above_hull_meV_per_atom": 4, "cohesive_energy_eV_per_atom": 5.79, "band_gap_eV": 0.0, "states_at_fermi_level_per_eV_per_atom": 0.3, "unenhanced_sommerfeld_coefficient_mJ_per_K2_per_mol_of_atoms": 0.71, "density_g_per_cm3": 7.81, "volume_Å3_per_atom": 21.16, "magnetic_order": "ferromagnetic", "kind_of_order_is_decided_in_this_method": true, "net_moment_μB_per_formula_unit": 1.36, "formation_energy_with_spin_orbit_eV_per_atom": -0.726, "band_gap_with_spin_orbit_eV": 0.0, "states_at_fermi_level_with_spin_orbit_per_eV_per_atom": 0.31, "dimensions_of_bonding": 3, "is_polar": false, "nearest_neighbours_Å": {"Nb–Ge": 2.77, "Ta–Ge": 2.77, "Y–Ge": 2.97}, "neighbours": {"Y": "5 Ge (4 at 2.97 and 1 at 3.20 Å), 2 Ta at 3.43 Å, 2 Nb at 3.43 Å and 4 Y at 3.67 Å", "Ta": "4 Ge at 2.77 Å, 4 Nb at 2.83 Å and 4 Y at 3.43 Å", "Nb": "4 Ge at 2.77 Å, 4 Ta at 2.83 Å and 4 Y at 3.43 Å", "Ge": "2 Ta at 2.77 Å, 2 Nb at 2.77 Å and 5 Y (4 at 2.97 and 1 at 3.20 Å)"}, "lowest_mixture_of_other_formulas": [{"formula": "Y4Ge3", "space_group": "I-43d", "share_of_atoms": 0.333, "formation_energy_eV_per_atom": -1.013, "structure_is_by_analogy": true}, {"formula": "YNbGe", "space_group": "P4/nmm", "share_of_atoms": 0.286, "formation_energy_eV_per_atom": -0.755, "structure_is_from": "OQMD"}, {"formula": "Y2Nb3Ge4", "space_group": "Pnma", "share_of_atoms": 0.214, "formation_energy_eV_per_atom": -0.819, "structure_is_from": "the Materials Project"}, {"formula": "Ta", "space_group": "P-42_1m", "share_of_atoms": 0.167, "formation_energy_eV_per_atom": -0.01, "lies_below_the_elements_reference": true, "structure_is_from": "the Materials Project"}], "energy_above_that_mixture_meV_per_atom": 4}, "structure": {"cell": {"a": 4.009, "c": 7.897}, "sites": [["Y", "2g", 0, 0.5, 0.3527], ["Ta", "1a", 0, 0, 0], ["Nb", "1b", 0.5, 0.5, 0], ["Ge", "2g", 0, 0.5, 0.7582]], "relaxed_in": "r²SCAN", "before_relaxation": {"source": "a calculated one from the Open Quantum Materials Database", "space_group": "P-4m2", "cell": {"a": 4.03, "c": 7.864}, "sites": [["Y", "2g", 0, 0.5, 0.3515], ["Ta", "1a", 0, 0, 0], ["Nb", "1b", 0.5, 0.5, 0], ["Ge", "2g", 0, 0.5, 0.755]]}}, "notes_on_the_results": {"notes": ["The formation energy is relative to hcp Y (ferromagnetic in r²SCAN, unlike the real metal; the moments lower that metal by about 40 meV per Y atom), bcc Ta, bcc Nb and diamond Ge."]}, "run_times": {"relaxation_and_ground_state": ["The learned potential PET-MAD, first guess at the structure, which DFT may not use (6 atoms): 21 s on 4 vCPUs (AMD EPYC).", "r²SCAN single point, 9 runs: from 11 s (6 atoms, 384 k-points, light settings) to 44 s (12 atoms, 196 k-points, spin-polarised, light settings) on 4 vCPUs (AMD EPYC), summing to 3.8 min.", "r²SCAN single point, 3 runs (12 atoms, spin-polarised): from 21 s to 27 s (both of those: 192 k-points, light settings) on 16 vCPUs (AMD EPYC), summing to 74 s.", "r²SCAN relaxation (6 atoms, 294 k-points, spin-polarised, 5 steps): 14 s on 16 vCPUs (AMD EPYC).", "r²SCAN single point (24 atoms, 96 k-points, spin-polarised, light settings): 47 s on 16 vCPUs (AMD EPYC).", "r²SCAN single point with band energies (6 atoms, 784 k-points, bands at 160 k-points, spin-polarised): 20 s on 16 vCPUs (AMD EPYC).", "r²SCAN single point with density of states (6 atoms, 144 k-points, 1,152-point k-mesh for the density of states, spin-polarised): 28 s on 4 vCPUs (AMD EPYC).", "r²SCAN+SOC single point with density of states (6 atoms, 144 k-points, 1,152-point k-mesh for the density of states): 51 s on 16 vCPUs (AMD EPYC).", "Together these used 73 vCPU-minutes."]}}